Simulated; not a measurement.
{"step": "CCH2CH2CCCHCHC* → CCH2CH2C* + CCHCHC*", "covered_by": "N*, 4 in the cell, or 3.9 a nm²", "face": "Ir(111)", "about": "Part of a network of reactions for the thermal atomic layer deposition of Ir on itself. The slab was cut from the crystal at rev-vdW-DF2's lattice (a = 3.859 Å), and is 11.1 Å thick, with its lowest 67% of atoms held. In rev-vdW-DF2's tests of this slab with Cl, CO and an adatom, a finer k-mesh than the energies' moved an energy of adsorption by up to 0.02 eV (1.0%), a wider cell (where the site was the same) by 0.05 eV (2.3%), and more held layers by 0.06 eV (2.9%), where the percentages are of those energies' mean size.", "method": "Plane-wave PAW DFT in our DFT code. rev-vdW-DF2 made the structures and vibrations, from starts that learned potentials proposed, and r²SCAN+rVV10, optB88-vdW and RPBE are single points on those structures. optB88-vdW is close kin to rev-vdW-DF2, so their agreement shows little. RPBE has no dispersion, so it binds large fragments too weakly, to the slab and to each other. A star marks what is adsorbed. Energies are electronic, with no zero-point energy unless they say so. PET-MAD ran with D3 dispersion. The slab is Ir96, with its lowest 64 atoms held, in a cell of 1.03 nm² by 27.5 Å, with a dipole correction. Its k-mesh is 2×2 shifted for structures and 3×3 shifted for energies, which are extrapolated from a Gaussian smearing of 0.2 eV. Each energy had a search for lower electronic states. rev-vdW-DF2's also tested for a magnet, and the other methods have spin only where it found one. In a bond or a structure the slab's atoms are marked (s) and the layer's (l), and z is from the slab's highest atom under the layer alone. Atoms count as bonded within 1.22 times the sum of their covalent radii plus 0.1 Å, and hollows of different stacking aren't told apart. Wavenumbers are with the slab held still, so by the reduced mass the stretch of a bond to one of its atoms is too low, by up to about half where that atom is much the lighter. The layer is held still too, so the stretch of a heavy atom's bond to one of its light atoms can be several times too low. The layer's copies are spectators, and whatever the equation names is added to them. Every structure has that same count, which stay whole on the slab but are arranged anew, and its energy is taken against the layer alone, as its own search arranged it, which needn't be the lowest way. What is added can squeeze the spectators into the rest of a small cell, which can cost more than on a wide face at this coverage. Only a metal atom that is added, bare or in a complex, may bond to spectators, and not if one of its ligands is their like. Any other bond to one counts as another species, and so as another step. Whether such a layer would form, or last at a process's temperature, isn't tested here. Each reactant and product is at its lowest found, in a cell of its own with the whole layer.", "the_layer_alone_in_rev-vdW-DF2": {"copies_by_their_bonds": {"N to 3 Ir": 4}}, "search": "The learned potential PET-MAD began 18 scans and 40 guesses with the bonds half made, tried tops in 64 further arrangements of the spectators, and refined the lowest. DFT tried 3 of its lowest paths, and a lower one may exist. Moves between sites, of the spectators too, are taken to be faster than the step.", "known_errors": ["Against 15 barriers of small molecules on Ru, Rh, Ir and NiAl, derived from measurements (three are those of functionals that match molecular beams, one of them RPBE), the mean absolute error was 0.41 eV (46% of the mean size) in rev-vdW-DF2, 0.50 (55%) in r²SCAN+rVV10, 0.35 (39%) in optB88-vdW and 0.16 (18%) in RPBE. On average rev-vdW-DF2 put the 7 from the gas 0.56 eV (77%) too low, the 5 splittings on the surface 0.29 eV (31%) too low and the 3 recombinations 0.28 eV (22%) too high. In rev-vdW-DF2, 29 differences between them of over 0.2 eV (0.87 on average) were 58% off, and 86% had the right sign. So rev-vdW-DF2 missed our pass mark (0.2 eV and 25%, with differences under 50% off and 85% right in sign). RPBE met it. Trends between faces are barely tested. No measured case had a halogen, a precursor or a large ligand, or was on Mo or a silicide.", "That check is of clean faces. Among spectators only two values were checked, water's binding among O on Ru and CO's barrier to burning among O on Rh (with 0.44 of a layer, against the measured 0.5), and the mean absolute error was 0.18 eV (20% of the mean size) in rev-vdW-DF2, 0.33 (37%) in r²SCAN+rVV10, 0.18 (21%) in optB88-vdW and 0.27 (30%) in RPBE. These are too few for a pass.", "A lower arrangement may exist. A fragment that is no step's reactant has seldom had such a start.", "Of 161 random states and tops on covered faces, a search twice as long from another seed found one lower by over 0.1 eV for 29 (18%), by 1.12 eV at most, and only a higher one for 25. It found one for 1 of the 2 that had none.", "In 14 random cases with no spin in the narrower cells, VASP's r²SCAN+rVV10 gave the saddles' heights over their two ends within 0.008 eV of this program's on average (1.0% of their mean size), and 0.04 eV at worst."], "outcome": "The top is a saddle that was converged on DFT's forces, with a negative curvature along its mode. DFT relaxations from its two sides gave the structures before and after it. Those could stop at 0.05 eV/Å, so either may be a shelf and no true minimum.", "top_above_the_reactants_eV": {"covered": {"rev-vdW-DF2": 1.63, "r²SCAN+rVV10": 1.69, "optB88-vdW": 1.7, "RPBE": 1.67, "range": "0.07 eV, 4% of their mean size (0.07 eV without RPBE)"}, "clean": {"rev-vdW-DF2": 1.54, "r²SCAN+rVV10": 1.61, "optB88-vdW": 1.6, "RPBE": 1.59}}, "top_above_the_products_eV": {"covered": {"rev-vdW-DF2": 1.5, "r²SCAN+rVV10": 1.72, "optB88-vdW": 1.42, "RPBE": 1.55, "range": "0.30 eV, 19% of their mean size (0.30 eV without RPBE)"}, "clean": {"rev-vdW-DF2": 1.89, "r²SCAN+rVV10": 2.12, "optB88-vdW": 1.77, "RPBE": 1.82}}, "reaction_energy_eV": {"covered": {"rev-vdW-DF2": 0.12, "r²SCAN+rVV10": -0.03, "optB88-vdW": 0.28, "RPBE": 0.12, "range": "0.31 eV, 225% of their mean size (0.31 eV without RPBE)", "signs": "too near zero to tell"}, "clean": {"rev-vdW-DF2": -0.35, "r²SCAN+rVV10": -0.51, "optB88-vdW": -0.17, "RPBE": -0.23}}, "rise_of_the_top_from_the_clean_face_eV": {"rev-vdW-DF2": 1.35, "r²SCAN+rVV10": 1.42, "optB88-vdW": 1.35, "RPBE": 1.45, "range": "0.10 eV, 7% of their mean size (0.07 eV without RPBE)", "signs": "agree"}, "rates": {"about": "By transition-state theory, at kT/h over the highest in free energy of the top and the two sides, with no tunnelling, diffusion or count of equivalent paths. Where two fragments meet, a constant is per site, and is to be multiplied by both coverages. The adsorbate's atoms vibrate harmonically on a rigid slab, with imaginary modes and those under 50 cm⁻¹ raised to that, which understates the entropy of what is loosely bound. They leave out the layer's own vibrations and the entropy of its arrangements.", "°C": [200, 300, 400], "forward": {"rev-vdW-DF2_zero_point_change_to_the_top_eV": -0.08, "rev-vdW-DF2_prefactor_over_the_top_at_300_°C_per_s": "8.5e+12", "log10_rate_constant_per_s": {"rev-vdW-DF2": [-3.6, -0.7, 1.4], "r²SCAN+rVV10": [-4.2, -1.2, 1.0], "optB88-vdW": [-4.4, -1.3, 0.8], "RPBE": [-4.1, -1.0, 1.1], "range": [0.8, 0.6, 0.6], "range_without_RPBE": [0.8, 0.6, 0.6]}}, "backward": {"rev-vdW-DF2_zero_point_change_to_the_top_eV": -0.01, "rev-vdW-DF2_prefactor_over_the_top_at_300_°C_per_s": "7.4e+12", "log10_rate_constant_per_s": {"rev-vdW-DF2": [-3.1, -0.3, 1.7], "r²SCAN+rVV10": [-5.4, -2.2, 0.1], "optB88-vdW": [-2.2, 0.4, 2.3], "RPBE": [-3.6, -0.7, 1.3], "range": [3.2, 2.6, 2.2], "range_without_RPBE": [3.2, 2.6, 2.2]}}}, "in_rev-vdW-DF2": {"apart": {"CCH2CH2CCCHCHC*": "C to 3 Ir (×2); C to 1 Ir; C to 2 Ir", "CCH2CH2C*": "C to 3 Ir (×2)", "CCHCHC*": "C to 3 Ir (×2); C to 1 Ir (×2)"}, "along_the_path": {"before": {"eV_against_the_top_on_the_structures_mesh": -1.6, "parting_C6–C7_Å": 1.4, "bonded": "C to 3 Ir (×2); C to 1 Ir; C to 2 Ir"}, "top": {"eV_against_the_top_on_the_structures_mesh": 0.0, "parting_C6–C7_Å": 1.95, "bonded": "C to 3 Ir (×3); C to 2 Ir"}, "after": {"eV_against_the_top_on_the_structures_mesh": -1.14, "parting_C6–C7_Å": 2.82, "bonded": "C to 3 Ir (×4)"}}, "at_the_top": {"bonds_to_the_slab_Å": {"C1–Ir(s)": [2.02, 2.03, 2.11], "C6–Ir(s)": [1.99, 2.04], "C7–Ir(s)": [2.01, 2.06, 2.31], "C14–Ir(s)": [1.99, 2.05, 2.05]}, "own_bonds_Å": {"C1–C2": 1.44, "C2–C4": 1.39, "C4–C6": 1.42, "C7–C8": 1.52, "C8–C11": 1.56, "C11–C14": 1.5}, "bader_charge_e": -0.83, "bader_charges_e": {"C1": -0.35, "C2": 0.03, "C4": 0.02, "C6": -0.27, "C7": -0.32, "C8": 0.07, "C11": 0.06, "C14": -0.34}, "work_function_eV": {"the_layer_alone": 5.93, "with_it": 4.63}, "wavenumbers_cm-1": "568i 119 171 206 242 278 282 386 430 449 456 486 489 519 597 612 654 732 770 807 873 904 953 1041 1072 1085 1121 1124 1142 1146 1229 1265 1348 1361 1401 1418 2923 2959 2971 2997 3061 3078", "to_the_nearest_spectators_Å": ["C1–N(l) 2.92", "C14–N(l) 3.00", "C14–N(l) 3.05"], "structure_Å": "C1 0.00 0.00 1.32; C2 -0.25 -0.47 2.65; H3 0.33 -0.11 3.51; C4 -1.19 -1.49 2.76; H5 -1.40 -2.00 3.70; C6 -1.83 -1.83 1.54; C7 -3.75 -2.13 1.44; C8 -4.42 -1.89 2.78; H9 -5.21 -2.65 2.94; H10 -3.71 -1.98 3.62; C11 -5.03 -0.46 2.73; H12 -5.92 -0.37 3.37; H13 -4.28 0.27 3.08; C14 -5.35 -0.14 1.30; Ir(s) -1.28 -0.77 -0.06; Ir(s) 1.54 -0.76 0.10; Ir(s) 0.14 1.53 0.01; Ir(s) -2.51 -3.18 0.18; Ir(s) -3.95 -0.78 -0.04; Ir(s) -5.30 -3.13 0.05; Ir(s) -5.31 1.57 0.16; Ir(s) -6.68 -0.80 -0.02; N(l) 1.54 -2.48 1.15; N(l) -6.83 2.47 1.21; N(l) -3.78 2.47 1.20"}}, "run_times": ["a search for a fragment's layers with the learned potential PET-MAD (116 atoms): 1,474 s on 16 vCPUs (AMD EPYC).", "anneals by molecular dynamics, and relaxations with a learned potential, and not DFT (100 atoms): 90 s on one shared H100.", "relaxations with a learned potential, and not DFT (100 atoms): 1 s on one shared H100.", "rev-vdW-DF2 relaxation of a slab in our DFT code, 5 runs (100 atoms): 60 to 136 s each on 16 vCPUs (AMD EPYC, Intel Xeon).", "rev-vdW-DF2 single point on a slab in our DFT code, with a search for lower electronic states, 3 runs (100 to 114 atoms): 98 to 2,246 s each on 16 vCPUs (AMD EPYC, Intel Xeon).", "a search for a fragment's poses with the learned potential PET-MAD (110 atoms): 901 s on 16 vCPUs (AMD EPYC).", "a search for a step's saddles with the learned potential PET-MAD, 2 runs (110 to 114 atoms): 1,241 to 1,285 s each on 16 vCPUs (AMD EPYC).", "a search for a fragment's poses among spectators with the learned potential PET-MAD (114 atoms): 555 s on 16 vCPUs (Intel Xeon).", "rev-vdW-DF2 search for a saddle and its ends in our DFT code, with the learned potential PET-MAD choosing the steps (114 atoms): 1,384 s on 16 vCPUs (AMD EPYC).", "r²SCAN+rVV10 single point on a slab in our DFT code, with a search for lower electronic states, 2 runs (100 to 114 atoms): 194 to 555 s each on 16 vCPUs (AMD EPYC, Intel Xeon).", "optB88-vdW single point on a slab in our DFT code, with a search for lower electronic states, 2 runs (100 to 114 atoms): 56 to 151 s each on 16 vCPUs (AMD EPYC).", "RPBE single point on a slab in our DFT code, with a search for lower electronic states, 2 runs (100 to 114 atoms): 61 to 184 s each on 16 vCPUs (AMD EPYC, Intel Xeon).", "rev-vdW-DF2 force constants of an adsorbate by finite differences in our DFT code, 3 runs (114 atoms): 1,094 to 1,673 s each on 16 vCPUs (AMD EPYC, Intel Xeon)."]}